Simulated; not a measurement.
{"formula": "NaBH4", "space_group": "P4_2/nmc", "property": "infrared spectrum", "method": {"name": "r²SCAN, from the harmonic vibrations at Γ and the Born charges", "program": "dft", "known_error": "In our tests of r²SCAN on 200 measured infrared and Raman lines of 41 crystals, half of the frequencies were within 1.6% and nine in ten within 7%, soft ones worst, but no intensity was compared with a measurement."}, "notes": ["By symmetry, the optical modes are 2A1g + 4B1g + B2g + 5Eg, seen in Raman spectra alone; 3A2u + 4Eu, seen in infrared spectra alone; and A1u + A2g + B1u + 2B2u, seen in neither.", "Only a few kinds of bond are examined in naming a mode's motion, so it may also stretch others.", "The lines are at their harmonic, transverse frequencies. Stability away from Γ wasn't calculated. Intensities are areas, averaged over directions and for a mole of the formula as it's written. A relative one has the largest as 100, and is null where symmetry forbids the line. Brackets give the direction of the field that is absorbed. Only the main shares of the kinetic energy are given.", "The remaining notes are on the crystal's structure and ground state.", "The gap in r²SCAN is typically 20 to 30% too narrow, by our tests."], "caution": "The crystal's structure or ground state is in some doubt; see the notes after the results.", "structure": {"origin_choice": 2, "cell": {"a": 4.294, "c": 5.803}, "sites": [["Na", "2a", 0.75, 0.25, 0.75], ["B", "2b", 0.75, 0.25, 0.25], ["H", "8g", 0.25, 0.5175, 0.6295]], "relaxed_in": "r²SCAN", "starting_structure": "a calculated one from the Materials Project"}, "values": {"infrared_active_lines": 7, "strongest_line_cm-1": 2394, "its_intensity_km_per_mol": 905, "total_intensity_km_per_mol": 1848, "highest_polar_longitudinal_frequency_cm-1": 2458, "lines": [{"frequency_cm-1": 105, "symmetry": "Eg", "relative_intensity": null, "raman_active": true, "kinetic_energy": "Na 98%"}, {"frequency_cm-1": 153, "symmetry": "Eu (⊥ c)", "relative_intensity": 28, "raman_active": false, "kinetic_energy": "B 45%, Na 38%, H 17%", "motion": "shifts BH₄ groups"}, {"frequency_cm-1": 156, "symmetry": "B1g", "relative_intensity": null, "raman_active": true, "kinetic_energy": "Na 95%"}, {"frequency_cm-1": 166, "symmetry": "Eg", "relative_intensity": null, "raman_active": true, "kinetic_energy": "B 64%, H 35%", "motion": "shifts BH₄ groups"}, {"frequency_cm-1": 189, "symmetry": "B1u", "relative_intensity": null, "raman_active": false, "kinetic_energy": "H 100%", "motion": "turns BH₄ groups"}, {"frequency_cm-1": 223, "symmetry": "A2u (∥ c)", "relative_intensity": 14, "raman_active": false, "kinetic_energy": "B 46%, Na 39%", "motion": "shifts BH₄ groups"}, {"frequency_cm-1": 276, "symmetry": "Eu (⊥ c)", "relative_intensity": 0, "raman_active": false, "kinetic_energy": "H 98%", "motion": "turns BH₄ groups"}, {"frequency_cm-1": 277, "symmetry": "B1g", "relative_intensity": null, "raman_active": true, "kinetic_energy": "B 73%, H 22%", "motion": "shifts BH₄ groups"}, {"frequency_cm-1": 381, "symmetry": "Eg", "relative_intensity": null, "raman_active": true, "kinetic_energy": "H 89%", "motion": "turns BH₄ groups"}, {"frequency_cm-1": 410, "symmetry": "A2g", "relative_intensity": null, "raman_active": false, "kinetic_energy": "H 100%", "motion": "turns BH₄ groups"}, {"frequency_cm-1": 1131, "symmetry": "Eu (⊥ c)", "relative_intensity": 11, "raman_active": false, "kinetic_energy": "H 84%, B 16%", "motion": "bends BH₄ groups"}, {"frequency_cm-1": 1144, "symmetry": "Eg", "relative_intensity": null, "raman_active": true, "kinetic_energy": "H 85%, B 15%", "motion": "bends BH₄ groups"}, {"frequency_cm-1": 1157, "symmetry": "A2u (∥ c)", "relative_intensity": 6, "raman_active": false, "kinetic_energy": "H 84%, B 16%", "motion": "bends BH₄ groups"}, {"frequency_cm-1": 1163, "symmetry": "B1g", "relative_intensity": null, "raman_active": true, "kinetic_energy": "H 86%", "motion": "bends BH₄ groups"}, {"frequency_cm-1": 1274, "symmetry": "A1u", "relative_intensity": null, "raman_active": false, "kinetic_energy": "H 100%", "motion": "bends BH₄ groups"}, {"frequency_cm-1": 1289, "symmetry": "B2g", "relative_intensity": null, "raman_active": true, "kinetic_energy": "H 100%", "motion": "bends BH₄ groups"}, {"frequency_cm-1": 1303, "symmetry": "B2u", "relative_intensity": null, "raman_active": false, "kinetic_energy": "H 100%", "motion": "bends BH₄ groups"}, {"frequency_cm-1": 1305, "symmetry": "A1g", "relative_intensity": null, "raman_active": true, "kinetic_energy": "H 100%", "motion": "bends BH₄ groups"}, {"frequency_cm-1": 2389, "symmetry": "B2u", "relative_intensity": null, "raman_active": false, "kinetic_energy": "H 100%", "motion": "stretches B–H symmetrically"}, {"frequency_cm-1": 2394, "symmetry": "Eu (⊥ c)", "relative_intensity": 100, "raman_active": false, "kinetic_energy": "H 90%", "motion": "stretches B–H antisymmetrically"}, {"frequency_cm-1": 2394, "symmetry": "A1g", "relative_intensity": null, "raman_active": true, "kinetic_energy": "H 100%", "motion": "stretches B–H symmetrically"}, {"frequency_cm-1": 2426, "symmetry": "A2u (∥ c)", "relative_intensity": 45, "raman_active": false, "kinetic_energy": "H 90%", "motion": "stretches B–H antisymmetrically"}, {"frequency_cm-1": 2427, "symmetry": "Eg", "relative_intensity": null, "raman_active": true, "kinetic_energy": "H 90%", "motion": "stretches B–H antisymmetrically"}, {"frequency_cm-1": 2465, "symmetry": "B1g", "relative_intensity": null, "raman_active": true, "kinetic_energy": "H 91%", "motion": "stretches B–H antisymmetrically"}]}, "ground_state": {"method": "r²SCAN", "program": "dft", "energy_above_hull_meV_per_atom": 0, "magnetic_order": "none"}, "notes_on_the_results": {"notes": ["The Born charges, as means over directions and each element's atoms, are 1.10 for Na, 0.19 for B and −0.32 for H.", "The remaining notes are on the crystal's structure and ground state.", "The crystal's relaxation began in space group P-42_1c with 12 atoms in the primitive cell, and ended within 0.03 Å of the higher symmetry of space group P4_2/nmc."]}, "run_times": {"this_property": ["r²SCAN DFPT Γ-point phonons, permittivity and Born charges with their ground state (12 atoms, 96 k-points, further k-points of its own for the field's response): 15 s on 16 vCPUs (AMD EPYC)."]}}